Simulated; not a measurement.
{"formula": "SbTe3", "space_group": "P4/mmm", "property": "plasma frequency and Fermi velocity", "method": {"name": "r²SCAN+rVV10", "program": "The DFT code and BoltzTraP2 26.3.1", "known_error": "In our tests on 28 metals, its plasma frequencies missed the measured ones by 13% in the median and were mostly too high, most of all in the magnets Fe and FeSn, at 1.7 and 2.6 times the measured."}, "notes": ["BoltzTraP2 interpolated the bands from 1815 irreducible k-points. The sums over the Fermi surface are at 300 K, without spin–orbit coupling. The plasma frequency is Drude's, unscreened. All electrons are taken to have one mean free path λ, which isn't calculated. Correlations that make electrons heavier are left out."], "structure": {"cell": {"a": 4.46, "c": 6.299}, "sites": [["Sb", "1a", 0, 0, 0], ["Te", "1b", 0, 0, 0.5], ["Te", "1c", 0.5, 0.5, 0], ["Te", "1d", 0.5, 0.5, 0.5]], "relaxed_in": "r²SCAN+rVV10", "starting_structure": "a calculated one from the Alexandria database"}, "values": {"plasma_frequency_eV": 9.55, "rms_fermi_velocity_1e5_m_per_s": 13.8, "resistivity_times_mean_free_path_1e-16_ohm_m2": 7.74, "lowest_plasma_frequency_eV": 9.38, "highest_plasma_frequency_eV": 9.64, "resistivity_times_mean_free_path_along_best_axis_1e-16_ohm_m2": 7.56, "resistivity_times_mean_free_path_along_worst_axis_1e-16_ohm_m2": 8.11}, "ground_state": {"method": "r²SCAN+rVV10", "program": "dft", "energy_above_hull_meV_per_atom": 124, "magnetic_order": "none"}, "notes_on_the_results": {"notes": ["The plasma frequency is 9.64 eV in the ab plane and 9.38 along c, with a root mean square of 9.55. On their own k-mesh, these sums have 0.57 states per eV and atom at the Fermi level.", "The resistivity times λ is 7.56 × 10⁻¹⁶ Ω m² in the ab plane and 8.11 along c, with a harmonic mean of 7.74.", "The remaining notes are on the crystal's structure and ground state.", "The crystal's relaxation began in space group Pmmm with 4 atoms in the primitive cell, and ended within 0.03 Å of the higher symmetry of space group P4/mmm."]}, "run_times": {"this_property": ["r²SCAN+rVV10 single point with band energies (4 atoms, 350 k-points, bands at 123 k-points): 25 s on 4 vCPUs (AMD EPYC).", "r²SCAN+rVV10 single point with band energies, 6 runs (4 atoms, 350 k-points): from 8 s (bands at 288 k-points) to 16 s (bands at 1,815 k-points) on 16 vCPUs (AMD EPYC), summing to 66 s.", "BoltzTraP2, band interpolation and Boltzmann transport, 4 runs (4 atoms, 6 bands): from 10 s (123 irreducible k-points) to 25 s (1,815 irreducible k-points) on 4 vCPUs (Intel Xeon), summing to 58 s.", "Together these used 23 vCPU-minutes."]}}